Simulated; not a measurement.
{"formula": "La6InSe5", "space_group": "C2/m", "property": "optical response and colour of a metal", "method": {"name": "r²SCAN+rVV10", "program": "dft", "known_error": "In our tests on 21 metals, its reflectance near 633 nm missed the measured one by 4 percentage points in the median, but by 19 to 28 in copper, TiN and AuAl₂, and in an earlier test by 38 in VN."}, "notes": ["The spectrum is that of independent particles, without local fields or spin–orbit coupling. The free electrons' damping isn't calculated, but taken as 0.1 eV. The transitions between bands are smeared by 0.1 eV, and their lifetimes, which would smooth peaks and dips, are left out.", "A reflectance is a flat surface's at normal incidence, and the colour is that of its mirror reflection in daylight. They and ε are means over polarisations. The film is free-standing and has that mean ε, and the sunlight is AM1.5G. The sphere is far smaller than the wavelength, and a value for a range is a mean over photon energy. The dip is the lowest clear local minimum from 390 to 750 nm, and its place is only rough.", "r²SCAN+rVV10 misplaces the f levels of La, so the transitions from or to them are unreliable.", "The lowest plasmon is taken as the first energy at which ε₁ rises through zero with an ε₂ under 2, or under 5 if that zero is sharp. The strongest peak of energy loss can lie far higher. Over 8 eV ε₁ often grazes zero, so the plasmon can be many eV wide, and another zero could have counted. Its energy hasn't been tested against measurement."], "structure": {"cell": {"a": 7.56, "b": 13.099, "c": 7.553, "beta": 109.5}, "sites": [["La", "4i", 0.2548, 0, 0.748], ["La", "8j", 0.2463, 0.3308, 0.7467], ["In", "2a", 0, 0, 0], ["Se", "2d", 0, 0.5, 0.5], ["Se", "4g", 0, 0.3331, 0], ["Se", "4h", 0, 0.1643, 0.5]], "relaxed_in": "r²SCAN+rVV10", "starting_structure": "a calculated one from the Alexandria database"}, "values": {"unscreened_plasma_energy_of_free_electrons_eV": 3.24, "least_unscreened_plasma_energy_over_polarisations_eV": 3.06, "polarisation_of_plasmon_and_onset": "none, as they are those of the mean ε", "lowest_plasmon_eV": 11.35, "interband_onset_eV": null, "reflectance_percent": {"450 nm": 21, "550 nm": 32, "633 nm": 32, "650 nm": 34}, "permittivity_at_633_nm": {"ε1": 0.64, "ε2": 6.1}, "dip_in_reflectance": {"wavelength_nm": 420, "reflectance_percent": 19}, "interband_ε2": {"0.5 eV": 22, "0.75 eV": 14, "1 eV": 16, "1.25 eV": 15, "1.5 eV": 9.8, "2 eV": 6.0, "3 eV": 3.7, "5 eV": 6.4}, "colour_CIELAB": {"L*": 63, "a*": -6, "b*": 13, "C*": 15}, "sunlight_absorbed_by_an_opaque_piece_percent": 57, "daylight_through_a_10_nm_film_percent": 54, "width_of_hyperbolic_range_eV": 0.0, "absorption_of_a_small_sphere_in_water_um2_per_um3": {"400 to 700 nm": 25, "700 to 1350 nm": 13}, "mean_interband_ε2_from_800_to_2500_nm": 15}, "ground_state": {"method": "r²SCAN+rVV10", "program": "dft", "energy_above_hull_meV_per_atom": 29, "magnetic_order": "none"}, "notes_on_the_results": {"notes": ["The free electrons' plasma energy is 3.24 eV (3.4 nearly perpendicular to the ab plane, 3.3 at 5° from a and 3.1 along b). The mean ε₁ first rises through zero at 1.89 eV, but with an ε₂ of 6.3 that is too damped to count as a plasmon. The lowest zero that is sharp, or has little loss, is the plasmon at 11.35 eV.", "Up to 8 eV, the mean ε₂ of the transitions between bands has a local peak of 8.6 at 5.2 eV. It is already over 1 at 0.3 eV, the lowest energy that is looked at, so no onset is given. A clear window, in which it stays under 1 just above the plasmon, is looked for only where the plasmon lies under 5 eV.", "At 633 nm, depending on the polarisation, the reflectance runs from 29 to 35%, a contrast of 6 points.", "Between 0.5 and 5 eV, a small sphere of it in water absorbs with its most prominent peak at 2.56 eV, where its cross-section for each volume is 32 μm² per μm³ and ε is 0.63 + 4.8i for the polarisation that absorbs most. The sphere's plasmon needs ε₁ near −3.5 and a small ε₂.", "From 0.93 eV to 1.08 eV, ε₁ is negative for one polarisation and positive for another, and that is the widest of several such stretches. But to count as hyperbolic it has to be larger in size than ε₂ in both, and no such range is 0.05 eV wide. Within that stretch it comes nearest at 1.00 eV, where ε is −4.7 + 15i at 31° from c and 0.89 + 18i at 11° from a."]}, "run_times": {"this_property": ["r²SCAN+rVV10 single point with independent-particle optics (12 atoms, 192 k-points, 48-point k-mesh for the optics, 249 bands, k·p interpolation between the k-points): 74 s on 16 vCPUs (AMD EPYC)."]}}